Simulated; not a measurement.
{"formula": "CsRbAuP", "space_group": "P2_1/m", "property": "band gap", "method": {"name": "HSE06, without phonons or spin–orbit coupling, but for the values that name the coupling", "program": "dft", "known_error": "In our tests on 150 semiconductors to which it gave 1 to 4 eV, HSE06 missed the measured gap by 0.3 eV on average, and was up to about 1 eV too narrow in ionic ones."}, "notes": ["The change that spin–orbit coupling makes to the gap is from HSE06 made self-consistent with it.", "In our tests on 16 gaps under 4 eV, HSE06 with the coupling was 0.2 eV narrower than measured on average, and it can be 1 eV narrower in an ionic crystal.", "Coordinates of k are in the reciprocal axes of the conventional cell."], "structure": {"cell": {"a": 6.679, "b": 6.398, "c": 6.337, "beta": 108.69}, "sites": [["Cs", "2e", 0.1742, 0.25, 0.5433], ["Rb", "2e", 0.504, 0.25, 0.1923], ["Au", "2a", 0, 0, 0], ["P", "2e", 0.7487, 0.25, 0.7855]], "relaxed_in": "r²SCAN+rVV10", "starting_structure": "a calculated one from the Open Quantum Materials Database"}, "values": {"band_gap_eV": 1.32, "gap_type": "indirect", "valence_top_at": "Γ", "conduction_bottom_at": "zone-boundary point k = (0.5, 0, 0)", "least_direct_gap_eV": 1.4, "least_direct_gap_at": "Γ", "band_gap_with_spin_orbit_eV": 1.26, "least_direct_gap_with_spin_orbit_eV": 1.33}, "ground_state": {"method": "r²SCAN+rVV10", "program": "dft", "energy_above_hull_meV_per_atom": 3, "band_gap_eV": 0.9, "band_gap_with_spin_orbit_eV": 0.84, "magnetic_order": "none"}, "run_times": {"this_property": ["HSE06 single point with band energies, 2 runs (8 atoms): 8 s (20 k-points, bands at 1 k-point) and 23 s (72 k-points, bands at 3 k-points) on 16 vCPUs (Intel Xeon).", "HSE06+SOC single point with band energies (8 atoms, 20 k-points, bands at 1 k-point): 70 s on 16 vCPUs (Intel Xeon).", "Together these used 27 vCPU-minutes."]}}